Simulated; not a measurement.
{"formula": "CsYPuBr6", "space_group": "P-31c", "property": "electric field gradients and quadrupole couplings", "method": {"name": "r²SCAN+U (U = 1 eV on Pu)", "program": "dft", "known_error": "In our tests on 74 crystals, none a known magnet or with a U, 83 quadrupole couplings lay typically 10% from the measured ones, but small ones can be far off, and in four salts with nearly degenerate d orbitals Fe's Mössbauer splittings were mostly 1.6 to 3 times too large."}, "notes": ["The gradients are for atoms at rest. Vzz is the tensor's principal value of largest size. A coupling is the size of eQVzz/h, for the isotope's tabulated quadrupole moment Q (Stone, IAEA, INDC(NDS)-0833, 2021).", "Spin–orbit coupling is left out, which can move the gradients at and beside Pu. In our tests it moved some heavy elements' by next to nothing, and Bi's in Bi₂Se₃ by over half.", "The gradients are those of the magnetic state, whose order, uneven filling of the orbitals or slight distortion can give a site a gradient or an asymmetry that the structure's symmetry forbids. Where it makes a site's atoms differ, the largest is given. An NQR line leaves out the hyperfine field of that order, which would split it.", "The remaining notes are on the crystal's structure and ground state.", "With spin–orbit coupling a gap in r²SCAN+U is usually too narrow, so it needn't be nearer the real one than the gap without.", "r²SCAN+U can choose the wrong magnetic order, or give one to a crystal that really has none."], "caution": "Some of these results are doubtful; see the notes after them.", "structure": {"cell": {"a": 7.6, "c": 15.836}, "sites": [["Cs", "2b", 0, 0, 0], ["Y", "2c", "1/3", "2/3", 0.25], ["Pu", "2d", "2/3", "1/3", 0.25], ["Br", "12i", 0.021, 0.3809, 0.1461]], "relaxed_in": "r²SCAN+U (U = 1 eV on Pu)", "starting_structure": "a calculated one from the Alexandria database"}, "values": {"sites": {"Cs": {"Vzz_1e21_V_per_m2": -2.54, "asymmetry": 0.0, "isotope": "133Cs", "quadrupole_coupling_size_MHz": 0.211, "highest_NQR_line_MHz": 0.045}, "Y": {"Vzz_1e21_V_per_m2": -0.96, "asymmetry": 0.0}, "Pu": {"Vzz_1e21_V_per_m2": null}, "Br": {"Vzz_1e21_V_per_m2": -7.62, "asymmetry": 0.83, "Vzz_axis": "at 90° to its shortest bond (to Y)", "isotope": "79Br", "quadrupole_coupling_size_MHz": 56.9, "highest_NQR_line_MHz": 31.5}}}, "ground_state": {"method": "r²SCAN+U", "program": "dft", "energy_above_hull_meV_per_atom": 6, "magnetic_order": "ferromagnetic", "kind_of_order_is_decided_in_this_method": false}, "notes_on_the_results": {"notes": ["In 10²¹ V/m², Vzz comes out as +5.03 (asymmetry 0.00) at Pu. That isn't given as a value, since the f shell may be partly filled, and this calculation can't be relied on for which of its orbitals are filled.", "By Löwdin's projections, Br's p orbital along the axis of Vzz holds 1.86 electrons, and the two across it 1.78 each on average. These counts move charge from anions to cations, so they compare only between sites with like neighbours, and to about 0.03 electron. In our tests an imbalance of under 0.2 electron followed the gradient poorly.", "Where the asymmetry is near 1, Vzz's sign and axis say little.", "The remaining notes are on the crystal's structure and ground state.", "The ground state's moments on plutonium are the spins alone, without the orbital moments that spin–orbit coupling brings. The real moments on plutonium, and their order, may be quite different, or they may vanish.", "The magnetic order is undecided, since the lowest states are too close to rank with confidence. The spins lie 7.6 Å or more apart and hardly couple, so they would be paramagnetic at all but the lowest temperatures.", "The electrons with a U may settle in several states, and this is the lowest that a search found in this cell."]}, "run_times": {"this_property": ["r²SCAN+U single point with electric field gradients (18 atoms, 75 k-points, spin-polarised): 40 s on 16 vCPUs (Intel Xeon).", "r²SCAN+U single point (18 atoms, 75 k-points, spin-polarised): 66 s on 16 vCPUs (Intel Xeon).", "Together these used 28 vCPU-minutes."]}}